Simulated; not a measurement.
{"formula": "AgZrCl6", "space_group": "C2/m", "property": "magnetic ground state among collinear orders", "method": {"name": "r²SCAN+rVV10", "program": "dft", "known_error": "On insulators without a U in our tests, it told rightly whether a magnet has a net moment or is an antiferromagnet in 124 of 135, missed measured ordered moments by 0.4 μB on average, and gave an order to 9 of 22 that really have none. Its competing phases and elements may have used any of our builds. Put on one zero, their energies agreed within 0.13 meV per atom in nine of ten, but about one magnetic run in fifty ended in another state."}, "notes": ["The moments are spins alone, and a site's is that within a sphere whose radius is about 0.4 of its atom's shortest bond.", "A label such as Cl2 counts that element's sites, in the structure's order.", "Without a U, the gap in r²SCAN+rVV10 of a compound with moments on an open d shell can be several times too narrow."], "caution": "Some of these results are doubtful; see the notes after them.", "structure": {"cell": {"a": 6.404, "b": 10.702, "c": 6.422, "beta": 112.33}, "sites": [["Ag", "2a", 0, 0, 0], ["Zr", "2d", 0, 0.5, 0.5], ["Cl", "4i", 0.2737, 0, 0.7264], ["Cl", "8j", 0.2468, 0.1632, 0.2477]], "relaxed_in": "r²SCAN+rVV10", "starting_structure": "a calculated one from the Alexandria database"}, "values": {"magnetic_order": "antiferromagnetic", "kind_of_order_is_decided_in_this_method": true, "net_moment_μB_per_formula_unit": 0.0, "site_moments_μB": {"Ag": [0.36, -0.36], "Cl2": [0.12, -0.12]}, "list_of_orders": [{"order": "the ground state's order (spins opposed in none of the Ag–Ag pairs at 6.23 Å, none at 6.41 Å and all at 6.43 Å)", "energy_meV_per_magnetic_atom": -21}, {"order": "spins opposed in half of the Ag–Ag pairs at 6.23 Å, all at 6.41 Å and none at 6.43 Å", "energy_meV_per_magnetic_atom": -21}, {"order": "spins opposed in all of the Ag–Ag pairs at 6.23 Å, none at 6.41 Å and all at 6.43 Å", "energy_meV_per_magnetic_atom": -19.7}, {"order": "spins opposed in half of the Ag–Ag pairs at 6.23 Å, all at 6.41 Å and all at 6.43 Å", "energy_meV_per_magnetic_atom": -0.5}, {"order": "parallel spins", "energy_meV_per_magnetic_atom": 0}]}, "ground_state": {"method": "r²SCAN+rVV10", "program": "dft", "energy_above_hull_meV_per_atom": 28}, "notes_on_the_results": {"notes": ["By their coarse meshes of k-points, the list's energies can be several meV off.", "Spins are parallel out to 6.40 Å, and opposed in all of the Ag–Ag pairs at 6.42 Å and in all at 7.14 Å. The spins form alternating (001) layers, 5.9 Å apart. With its spins parallel, the net moment is 1.00 μB per formula unit, which counts the spin outside the spheres too.", "This is the lowest state found from 11 collinear starts. The list's distances and energies, per Ag, are from rougher runs with fewer k-points, on the structure relaxed from parallel spins. With the two compared states relaxed and with the full k-points, this state lies 22 meV per Ag below parallel spins. The list leaves out further states, from 0.0 up."]}}